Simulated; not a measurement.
{"material": "amorphous Al₈₅Y₁₅ oxide", "nominal_atomic_percent": {"Al": 34.0, "O": 60.0, "Y": 6.0}, "how_its_cells_were_made": "The learned potential PET-MAD-S 1.6 cooled 6 melts of about 100 atoms (starting temperature 3200 to 3600 K) at 70 to 78 K/ps, with its pressure corrected to DFT's, to 45% of their starting temperature, and then to 300 K in a few ps. VASP, in r²SCAN+rVV10 without spin, then relaxed each glass's atoms and volume at 0 K. Springs kept the hot anions from pairing. So fast a quench leaves more disorder than a real glass has, and the composition may really crystallise or unmix.", "cell": "Number 5 of 6. One cell's values scatter about the glass's.", "atoms_in_the_cell": {"Al": 34, "O": 60, "Y": 6}, "structure": {"method": "A learned potential's quench, last relaxed in r²SCAN+rVV10 by our DFT code.", "cubic_cell_side_angstrom": 10.371, "positions_angstrom": {"Al": [[9.53, 0.55, 7.38], [3.79, 0.97, 7.31], [2.51, 7.82, 3.21], [8.53, 9.87, 5.19], [3.32, 2.16, 4.72], [4.18, 4.89, 3.56], [8.79, 2.59, 4.02], [9.46, 10.1, 0.06], [1.33, 0.08, 5.01], [8.07, 7.52, 10.24], [1.9, 1.25, 10.02], [8.45, 3.3, 7.99], [0.86, 4.12, 0.12], [4.72, 6.93, 7.91], [0.9, 8.67, 8.25], [2.29, 0.4, 2.27], [9.66, 7.0, 5.82], [8.5, 2.94, 0.75], [2.79, 3.83, 8.49], [4.44, 9.76, 9.43], [0.8, 8.05, 1.11], [9.95, 6.07, 8.92], [6.18, 2.86, 2.59], [7.23, 6.52, 7.51], [6.94, 10.21, 1.16], [2.67, 6.71, 9.71], [6.25, 9.7, 6.92], [9.79, 0.82, 2.36], [6.07, 3.44, 5.51], [7.14, 5.59, 1.96], [0.14, 3.74, 6.55], [3.32, 3.26, 1.21], [3.3, 8.76, 5.95], [8.79, 8.08, 2.86]], "O": [[9.55, 4.24, 0.21], [2.95, 6.16, 3.78], [4.17, 7.25, 6.18], [10.27, 7.38, 7.54], [3.41, 0.86, 3.52], [10.18, 10.04, 8.76], [7.09, 3.87, 1.46], [3.88, 3.83, 10.03], [10.24, 10.27, 5.94], [1.53, 2.85, 9.43], [9.72, 2.26, 7.38], [2.94, 1.53, 1.06], [2.21, 8.94, 7.24], [2.12, 8.87, 4.64], [6.24, 8.0, 7.5], [1.77, 3.93, 7.04], [9.45, 2.69, 2.38], [2.76, 3.79, 4.35], [8.65, 0.8, 3.94], [5.63, 5.9, 2.86], [9.26, 8.32, 4.58], [7.01, 3.33, 6.96], [7.88, 9.26, 10.17], [2.42, 1.2, 5.96], [0.57, 0.68, 0.68], [6.78, 9.23, 5.17], [1.57, 8.16, 9.81], [8.46, 0.99, 0.92], [4.44, 8.34, 3.46], [4.19, 7.97, 9.26], [7.2, 8.94, 2.47], [8.45, 6.33, 2.84], [5.86, 5.55, 7.99], [1.22, 5.53, 9.51], [9.78, 9.24, 1.79], [7.95, 6.45, 5.94], [2.29, 9.05, 1.85], [5.29, 9.75, 0.58], [1.77, 4.0, 1.6], [3.3, 5.77, 8.22], [0.87, 7.09, 2.6], [3.0, 0.41, 8.95], [5.06, 2.08, 5.08], [6.24, 1.2, 2.2], [3.23, 6.51, 0.97], [6.77, 6.67, 0.63], [5.09, 4.89, 5.16], [7.7, 2.79, 9.47], [9.98, 3.46, 4.91], [9.52, 4.69, 7.71], [8.22, 6.5, 8.86], [7.93, 0.06, 6.89], [0.57, 5.89, 5.35], [9.78, 7.24, 0.18], [5.39, 0.28, 8.22], [4.52, 10.01, 6.1], [4.04, 2.73, 7.68], [7.15, 3.27, 4.07], [4.54, 3.53, 2.45], [0.89, 0.69, 3.38]], "Y": [[5.39, 10.33, 3.83], [6.02, 7.08, 4.72], [2.7, 5.53, 5.95], [0.72, 4.98, 3.31], [5.7, 3.55, 8.88], [4.93, 7.66, 1.35]]}}, "density": {"method": "The volume that VASP's r²SCAN+rVV10 gave after the learned potential's quench.", "known_error": "It was 4% from the measured density (root mean square) in 45 oxide glasses and dense films.", "g_per_cm3": 3.59}, "thermal_conductivity": {"method": "Calculated by the harmonic theory of Allen and Feldman, in r²SCAN+rVV10 without spin, by our plane-wave PAW DFT code. That relaxed the cell's atoms again at its volume, to 0.003 eV/Å, and found its force constants by perturbation theory, at 500 eV and Γ. They were interpolated to 4×4×4 wavevectors, with the long-ranged forces of the Born charges. A mode's diffusivity sums its couplings to the others by the heat flux, and we gave that sum's delta function a Gaussian's standard deviation of 1.5 meV, which is four spacings of the lower half of the modes. The modes have Bose–Einstein statistics, and the structure is frozen at every temperature. Anharmonicity, the long free paths of sound waves, any electrons' heat and a film's interfaces are left out.", "known_error": "It usually reads low, and it failed its check on films. For about 55 bulk oxide glasses at room temperature, it gave a median 0.8 of the measured value, and 0.65 to 1.1 for eight in ten. About a quarter of those were measured as diffusivities, which we multiplied by our own heat capacities. For 19 oxide and nitride films the median was 0.8 too, but that range was 0.5 to 1.6, and it predicted the changes between one laboratory's films no better than assuming none. In–Zn and In–Ga–Zn oxides read 0.45 to 0.75, and no oxide of Hf or Zr could be checked. Other temperatures are nearly unchecked, and the cold values can be much lower still, as Si₃N₄'s was at 100 K.", "at_300_k_w_per_m_k": 1.32, "along_x_y_and_z_at_300_k_w_per_m_k": [1.4, 1.23, 1.33], "by_temperature_w_per_m_k": {"100 K": 0.518, "150 K": 0.808, "200 K": 1.03, "250 K": 1.2, "300 K": 1.32, "400 K": 1.47, "500 K": 1.56, "600 K": 1.62}}, "dielectric_response": {"method": "Perturbation theory in r²SCAN+rVV10 by our DFT code, on a shifted 2×2×2 mesh, with the ions' part from the harmonic modes at Γ. One soft mode can dominate that part in a cell.", "known_error": "These weren't themselves checked against measurements. In 356 oxide cells both constants were a median 2% above those of a method in VASP, whose static constant erred by about 25% against measured oxides. That one was 1.6 to 1.8 times too high for five of nine films with much La or Zr, and only 0.4 to 0.6 of the four highest measured constants, those of Nb₂O₅, SrTa₂O₆, LaLuO₃ and a bismuth borate.", "electronic_dielectric_constant": 3.03, "static_dielectric_constant": 13.5, "mean_born_charges_e": {"Al": 2.77, "O": -1.93, "Y": 3.56}}, "run_times": ["r²SCAN+rVV10 relaxation, perturbation theory with a field and Allen–Feldman sums in our DFT code (100 atoms): 392 s on 16 vCPUs (AMD EPYC)."]}